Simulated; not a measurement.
{"property": "capture of carriers at a defect's level", "host": "α-Al₂O₃", "formula": "Al2O3", "space_group": "R-3c", "defect": "Ga on a site of Al next to a vacancy of O", "symbol": "Ga_Al–v_O", "level": "(0/-1)", "series": ["Capture at the levels of Ga_Al–v_O in α-Al₂O₃", "Capture at the (0/-1) level of Ga_Al in α-Al₂O₃, alone and with a neighbouring defect", "Capture at the (0/-1) level of v_O in α-Al₂O₃, alone and with a neighbouring defect"], "method": "Every value is calculated by DFT, and not measured, in our plane-wave PAW DFT code. Each is under its method's name: the screened hybrid HSE06; DD-r²SCAN, which is r²SCAN with a share of 1/ε∞ = 0.322 of unscreened exact exchange; the middle-range hybrid HISS; or plain r²SCAN, whose gap is too narrow. The cell has 190 sites, on r²SCAN's lattice, with one mean-value k-point and smooth cutoffs centred on 510 eV (HSE06 and HISS) and 540 eV (DD-r²SCAN and r²SCAN). Each charge's start came from a search of many sites, shapes and spins in r²SCAN and HSE06, on an earlier build. HSE06 relaxed those starts. To find two states that a downhill path joins, one charge's structure is then given the other charge and relaxed. Each method relaxed both states at those spins, and followed each along the line through the minima, with closed shells kept unpolarised. Lower electronic states were searched for at both minima's structures, and not at the other points. The points take a looser SCF tolerance than the default, which moved a test's energy by under 0.2 meV. Where the carrier leaves its orbital on the defect, the difference of the two curves is extended as a straight line. Levels have Kumagai and Oba's correction (Phys. Rev. B 89, 195205), and count from that method's own band edges. The ions beyond the cell are added, as a second vibration that a point charge displaces, to the relaxation energies, Huang–Rhys factors, light, barriers and cross-sections. Cross-sections follow Alkauskas, Yan and Van de Walle (Phys. Rev. B 90, 075202), on each method's anharmonic curves. All take HSE06's electron–phonon coupling with the bands within 26 meV of the edge, uncorrected for the cell's charge, and a point charge's Sommerfeld factor at HSE06's harmonic mean mass. That analysis is by our own code. There is no spin–orbit coupling, dispersion term, vibrational entropy or narrowing of the gap by vibrations.", "lab_check": {"result": "This kind missed most of the marks that were set before it was compared with measurements. Only its levels passed. The figures are HSE06's, mostly for Si, Ge and GaN, and no gate oxide or silicon nitride was checked.", "levels": "Passed in HSE06 and DD-r²SCAN, and missed in the other two. 55 of 57 were found, and missed by 0.13 eV on average (10% of the gap), and by up to 0.67. DD-r²SCAN's missed by 0.13, HISS's by 0.18 and r²SCAN's by 0.28. Differences within a host missed by 0.14 eV, which is 90% of their mean size, though those over 0.2 eV had the right sign in 93% of pairs. The only three in oxides (Ga₂O₃ and ZnO) were all about 0.4 eV too shallow (34 to 71% of their depth). HSE06's gaps of GaN and AlN are 8% too narrow, and the other hybrids' 5 to 16% too wide. Oxides' gaps may be further off.", "relaxation_energies": "Missed. 20 were too large by 0.17 eV on average (53% of the measured mean), as an offset and not a factor, and the other hybrids' were larger still. In GaN about 0.07 eV of that comes from how the measured ones are defined. Changes within a host were good to 28%, and those over 0.1 eV had the right sign in 96% of pairs. Ten phonon energies were 37% too low, largely as they leave out the ions beyond the cell.", "light": "Missed. All 16 energies were too low, by 0.45 eV on average (17%; DD-r²SCAN's missed by 12% and HISS's by 11%) and by up to 1.3 in ZnO, though changes over 0.2 eV within a host all had the right sign. Ten widths in GaN were within 11% on average, but their order was unreliable.", "cross_sections": "Missed badly. 30 of 44 got a value. The 16 that release under three times their relaxation energy were off by a median factor of 10, and by up to 10⁵. The other 14 were off by a median factor of about 6,000, and by up to 10¹⁰ or more, nearly all too low, as were all 7 at attractive centres.", "barriers": "Missed. The cross-sections' own had a value for only 11, which missed by 0.02 eV on average, or as much as their size. Of the 16 classical barriers on the curves, 8 were under 0.1 eV, and the rest were 0.12 to 2.3 eV. So a high barrier or a small cross-section here doesn't show that the real capture is slow."}, "known_error": "A random sample, of 69 levels of 25 defects, was repeated in HSE06 in a cell about twice as large, at one k-point. In gaps over 2 eV the levels moved by 0.3% of the gap on average, the relaxation energies by 1.5% of their mean and the barriers by 5% of theirs. In narrower gaps those were 1.3%, 7% and 27%, the last mostly in a few cases. Cross-sections typically moved under twofold, but at worst by over 10⁵ (in Ge). By the later, fuller set of those repeats, about one in nine distances between the minima, and one in seven Huang–Rhys factors, moved by 10% or more. Searching 26 crossings in all coordinates changed their barriers by about 20% of their mean, and lowered 5 by over 0.1 eV. In a small cell, VASP's HSE06 repeated 172 sums of the two relaxation energies to 0.3% of their mean in the wider gaps, and to 0.5% in the narrower. In one more it ended in another electronic state, and was 55% higher. A barrier that rests on an extended curve is rough. Searching 61 defects again, with three times the random moves, found a lower state at 7 of their 183 stable charges (4%).", "definitions": "Q is the mass-weighted distance along the straight line from the higher charge's minimum (x = 0) to the lower's (x = 1). A charge's relaxation energy is its energy at the other's structure above its own minimum. Its phonon energy is from the cell's curvature along Q about that minimum, and its Huang–Rhys factor counts the phonons in its relaxation. A barrier on the curves is the least classical energy at which the two states meet, with the carrier at its band's edge. Tunnelling or a crossing off the line can make a real activation energy far lower, and a repulsive centre's field adds to it. Marcus's is (released − λ)²/4λ, for the mean relaxation energy λ, where the two are within twofold. A capture is inverted if it releases more than the final charge's relaxation energy. Light's energies are vertical ones, between the level and that band's edge. They're given where they lie in the gap and both charges keep the carrier on the defect, and don't show that it glows. A width is at half height, for a Gaussian. It takes one vibration along the line for all those in the cell, and so is narrower than they would give wherever soft and stiff ones both take part. A cross-section is for direct capture by many phonons alone, into one final structure, and is the coefficient over √(3kT/m), with the density-of-states mass. It leaves out capture through excited or hydrogen-like states, other vibrations, Auger capture and light, so a real one can be far larger. The carrier is taken to be in its band, though many oxides trap holes by themselves. A host's atom between the sites, with an empty site beside it, has sometimes just swung aside by about 1 Å, with its bonds whole. A small v is a vacancy.", "notes_with_values_in_HSE06_unless_they_name_another_method": ["Some of these results are doubtful; see the notes after them."], "band_gap_eV": {"HSE06": 8.11, "DD-r²SCAN": 10.15, "HISS": 9.45, "r²SCAN": 7.15}, "level_above_valence_band_eV": {"HSE06": 7.17, "DD-r²SCAN": 8.27, "HISS": 7.9, "r²SCAN": 6.33}, "distance_between_the_minima_u½Å": {"HSE06": 2.79, "DD-r²SCAN": 3.04, "HISS": 3.01, "r²SCAN": 2.75}, "longest_move_of_an_atom_Å": {"HSE06": 0.26, "DD-r²SCAN": 0.29, "HISS": 0.29, "r²SCAN": 0.25}, "part_of_each_relaxation_energy_from_ions_beyond_the_cell_eV": 0.39, "states": [{"charge": 0, "net_spin_μB": 0, "structure_in_HSE06": "One Ga lies 0.54 Å from a 6-fold site of Al, with 4 O at 1.95 to 2.22 Å. A 4-fold site of O is empty, 1.35 Å from the Ga.", "relaxation_energy_eV": {"HSE06": 1.61, "DD-r²SCAN": 1.76, "HISS": 1.77, "r²SCAN": 1.58}, "phonon_energy_meV": {"HSE06": 37, "DD-r²SCAN": 37, "HISS": 37, "r²SCAN": 37}, "Huang_Rhys_factor": {"HSE06": 36.0, "DD-r²SCAN": 41.0, "HISS": 41.0, "r²SCAN": 35.0}}, {"charge": -1, "net_spin_μB": 1, "structure_in_HSE06": "One Ga lies 0.80 Å from a 6-fold site of Al, with 4 O at 1.99 to 2.56 Å and 2 Al at 2.51 to 2.59 Å. A 4-fold site of O is empty, 1.11 Å from the Ga.", "relaxation_energy_eV": {"HSE06": 1.46, "DD-r²SCAN": 1.63, "HISS": 1.64, "r²SCAN": 1.41}, "phonon_energy_meV": {"HSE06": 36, "DD-r²SCAN": 35, "HISS": 35, "r²SCAN": 36}, "Huang_Rhys_factor": {"HSE06": 33.0, "DD-r²SCAN": 39.0, "HISS": 39.0, "r²SCAN": 32.0}}], "electron_capture": {"reaction": "Ga_Al–v_O(0) + e⁻ → Ga_Al–v_O(-1)", "centre": "neutral", "energy_released_eV": {"HSE06": 0.95, "DD-r²SCAN": 1.88, "HISS": 1.55, "r²SCAN": 0.82}, "barrier_rests_on_an_extended_curve_in": "HSE06, DD-r²SCAN and r²SCAN", "barrier_on_the_curves_eV": {"HSE06": 0.06, "DD-r²SCAN": 0.01, "HISS": 0.0, "r²SCAN": 0.08}, "Marcus's_barrier_eV": {"HSE06": 0.06, "DD-r²SCAN": 0.0, "HISS": 0.0, "r²SCAN": 0.08}, "emitted_light_eV": {"DD-r²SCAN": 0.25}, "absorbed_light_that_frees_the_carrier_eV": {"HSE06": 2.56, "DD-r²SCAN": 3.63, "HISS": 3.32, "r²SCAN": 2.41}, "direct_multiphonon_cross_section_at_300_K_cm²": {"HSE06": 1.3e-16, "DD-r²SCAN": 8.6e-16, "HISS": 1.1e-15, "r²SCAN": 6.3e-17}, "its_range_among_the_hybrids_in_decades": 0.9, "in_HSE06": {"coupling_eV_per_u½Å": 0.011, "coupling_taken_at": "Ga_Al–v_O(-1)", "Sommerfeld_factor_at_300_K": 1.0, "coefficient_at_300_K_cm³_per_s": 2.5e-09, "cross_section_cm²": {"150 K": 1.4e-16, "450 K": 1.4e-16}, "its_activation_energy_near_300_K_eV": 0.0}}, "hole_capture": {"reaction": "Ga_Al–v_O(-1) + h⁺ → Ga_Al–v_O(0)", "centre": "attractive", "energy_released_eV": {"HSE06": 7.17, "DD-r²SCAN": 8.27, "HISS": 7.9, "r²SCAN": 6.33}, "barrier_on_the_curves_eV": {"HSE06": "over 2.5", "DD-r²SCAN": "over 2.5", "HISS": "over 2.5", "r²SCAN": "over 2.5"}, "Marcus's_barrier_eV": {"HSE06": "over 2.5", "DD-r²SCAN": "over 2.5", "HISS": "over 2.5", "r²SCAN": "over 2.5"}, "emitted_light_eV": {"HSE06": 5.55, "DD-r²SCAN": 6.52, "HISS": 6.13, "r²SCAN": 4.74}, "its_width_at_0_K_eV": {"HSE06": 0.68, "DD-r²SCAN": 0.7, "HISS": 0.7, "r²SCAN": 0.68}, "absorbed_light_that_frees_the_carrier_eV": {"DD-r²SCAN": 9.9}, "doubts_on_the_cross_section": "In HSE06 the capture releases over three times its relaxation energy, where one vibration gives far too little, and other routes usually take over. An attractive centre often captures much faster through its hydrogen-like states.", "direct_multiphonon_cross_section_at_300_K_cm²": {"HSE06": "under 1e-24", "DD-r²SCAN": "under 1e-24", "HISS": "under 1e-24", "r²SCAN": "under 1e-24"}, "in_HSE06": {"coupling_eV_per_u½Å": 0.017, "coupling_taken_at": "Ga_Al–v_O(-1)", "Sommerfeld_factor_at_300_K": 15.0}}, "agreement_between_methods": {"the_level_lies": {"in the gap's upper half": "HSE06, DD-r²SCAN, HISS and r²SCAN"}, "the_lower_barrier_on_the_curves_is": {"the electron's": "HSE06, DD-r²SCAN, HISS and r²SCAN"}, "the_electron's_capture_is": {"not inverted": "HSE06, HISS and r²SCAN", "inverted": "DD-r²SCAN"}, "the_hole's_capture_is": {"inverted": "HSE06, DD-r²SCAN, HISS and r²SCAN"}, "range_of_λ_among_the_hybrids_as_percent_of_its_mean": 10}, "atoms_in_HSE06": {"orbital_that_takes_the_carrier": "By Löwdin's projections at x = 0.5 and one k-point, which can make like atoms differ, it has 31% on Ga1 (mostly p), 24% on Al1 (mostly p), 10% on Al3 (mostly p) and 7% on O4 (mostly p), and 1% on the half of the atoms that is furthest from the defect.", "bonds_and_near_distances_that_change_most_Å_from_0_to_-1": ["O4–Ga1 2.220 → 2.557", "Al2–Ga1 3.073 → 2.850", "Al1–Ga1 2.792 → 2.586", "O2–Ga1 1.978 → 2.174", "Al3–Ga1 2.664 → 2.514", "Al3–O5 1.968 → 2.090", "O4–Al4 1.933 → 1.848", "Al5–O4 1.837 → 1.752", "O6–Al1 1.955 → 2.017"], "shortest_distances_between_a_vacancy's_neighbours_Å": ["Al–Ga 2.66 → 2.51 (2.79 in the perfect crystal)", "Al–Ga 2.79 → 2.59 (3.22 in the perfect crystal)", "Al–Al 2.76 → 2.78 (2.65 in the perfect crystal)", "Al–Al 2.88 → 2.86 (2.79 in the perfect crystal)", "Al–Ga 3.07 → 2.85 (3.50 in the perfect crystal)", "Al–Al 3.67 → 3.73 (3.50 in the perfect crystal)"], "columns": "atom | place at x = 0, in Å from the defect's middle | move to x = 1, in Å | moments at x = 0 and 1, in μB | Bader charges likewise", "nearest_atoms": ["Ga1 | 0.37 0.52 -0.23 | -0.06 -0.22 0.13 | 0.00 0.29 | 0.76 0.25", "Al1 | 0.58 -1.92 1.11 | 0.03 -0.03 0.03 | 0.00 0.18 | 2.51 2.36", "O1 | 2.25 0.73 0.26 | -0.03 -0.03 0.02 | 0.00 0.00 | -1.62 -1.63", "O2 | -0.20 2.35 0.25 | 0.00 0.03 0.02 | 0.00 0.03 | -1.62 -1.66", "Al2 | -1.88 -0.51 1.59 | 0.04 -0.03 -0.02 | 0.00 0.03 | 2.56 2.56", "Al3 | -1.90 -0.50 -1.17 | 0.07 0.11 -0.04 | 0.00 0.12 | 2.56 2.51", "O3 | 1.29 -0.44 -1.95 | -0.01 -0.01 0.01 | 0.00 0.01 | -1.67 -1.67", "O4 | -0.97 0.83 -1.98 | -0.09 0.05 -0.21 | 0.00 0.08 | -1.68 -1.71", "O5 | -2.51 -1.74 0.23 | 0.01 0.00 0.02 | 0.00 0.00 | -1.75 -1.74", "O6 | 1.29 -0.63 2.40 | 0.06 -0.02 0.10 | 0.00 0.04 | -1.73 -1.74", "Al4 | 0.56 0.87 -3.16 | -0.04 0.02 0.01 | 0.00 0.01 | 2.59 2.59", "Al5 | -1.83 2.23 -2.79 | -0.03 0.05 -0.06 | 0.00 0.01 | 2.59 2.58"]}, "curves_in_HSE06": {"columns": "x | Q in u½Å | the cell's energy in eV above its own minimum, of Ga_Al–v_O(0) | of Ga_Al–v_O(-1). Brackets mark a point that the curve leaves out, as one charge's electrons are changing their state there or before it, and a dash one that wasn't obtained.", "points": ["-1.34 | -3.74 | 2.614 | –", "-1.00 | -2.80 | 1.413 | –", "-0.67 | -1.87 | 0.611 | –", "-0.33 | -0.93 | 0.147 | (1.517)", "0.00 | 0.00 | 0.000 | (1.064)", "0.25 | 0.70 | 0.080 | 0.643", "0.50 | 1.40 | 0.313 | 0.295", "0.75 | 2.09 | 0.694 | 0.075", "1.00 | 2.79 | 1.216 | 0.000", "1.34 | 3.76 | 2.158 | 0.143", "1.70 | 4.76 | 3.405 | 0.601", "2.07 | 5.79 | 4.953 | 1.400", "2.46 | 6.88 | 6.862 | 2.600"]}, "host_crystal": {"primitive_cell_Å": ["-4.7596 0.0000 0.0000", "2.3798 -4.1219 0.0000", "-2.3798 1.3740 4.3321"], "supercell_matrix": [[-2, -3, -1], [0, 2, -1], [3, 0, -1]], "nearest_image_Å": 12.7, "means_over_directions_in_r²SCAN": {"optical_permittivity": 3.1, "static_permittivity": 10.1, "mean_longitudinal_optical_phonon_meV": 108}, "masses_of_one_band_and_valley_in_HSE06": {"electron": {"density_of_states": 0.38, "harmonic_mean": 0.38}, "hole": {"density_of_states": 2.1, "harmonic_mean": 0.9}}}, "notes_on_the_results": {"notes_with_values_in_HSE06_unless_they_name_another_method": ["In HSE06 and r²SCAN the carrier changes its orbital on the defect between the minima. The curves keep to one orbital, so barriers beyond that change are less sure."]}, "run_times": ["HSE06 relaxation and search for lower electronic states in our DFT code, 3 runs (189 atoms): 18 to 22 s each on one H100.", "HSE06 in our DFT code: both charges' relaxations, the points of both curves, and the searches for lower electronic states (189 atoms): 157 s on one H100.", "HSE06 relaxation of the perfect supercell, and band edges in the primitive cell, in our DFT code (190 atoms): 22 s on one H200.", "HSE06 electron–phonon couplings with the band edges in our DFT code (189 atoms): 107 s on one H100.", "DD-r²SCAN in our DFT code: both charges' relaxations, the points of both curves, and the searches for lower electronic states (189 atoms): 214 s on one H100.", "DD-r²SCAN relaxation of the perfect supercell, and band edges in the primitive cell, in our DFT code (190 atoms): 14 s on one H200.", "HISS in our DFT code: both charges' relaxations, the points of both curves, and the searches for lower electronic states (189 atoms): 208 s on one H100.", "HISS relaxation of the perfect supercell, and band edges in the primitive cell, in our DFT code (190 atoms): 28 s on one H200.", "r²SCAN in our DFT code: both charges' relaxations, the points of both curves, and the searches for lower electronic states (189 atoms): 598 s on 32 vCPUs (AMD EPYC 9755).", "r²SCAN relaxation of the perfect supercell, and band edges in the primitive cell, in our DFT code (190 atoms): 12 s on 32 vCPUs (AMD EPYC)."]}